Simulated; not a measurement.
{"molecule": "SiH3(NiPr2)", "what": "The cross section and rate for the ionisation of (diisopropylamino)silane (DIPAS) by electrons, with its polarisability, in the gas", "formula": "C6H17NSi", "ligands": {"NiPr2": "diisopropylamido"}, "about": "Each species is calculated as one molecule in vacuum, in its lowest form found. Molecules are chosen to fill series, and some have never been made.", "series": ["The ions of MH3(NiPr2), in the gas", "The ions of Si(NiPr2)X3, in the gas", "The ions of SiH3X, in the gas", "The ions of SiHₙ(NiPr2), in the gas"], "method": {"structure": "The lowest form found of the neutral, a singlet, from starts that the learned potential OrbMol-v2 proposed. It was relaxed in ωB97X-D3(BJ), in PySCF.", "cross_section": "The binary-encounter-Bethe (BEB) model of Kim and Rudd (Phys. Rev. A 50, 3954), a formula with no fitted constant, on the binding and kinetic energies of Hartree–Fock orbitals from PySCF 2.15.1. Those are in def2-TZVP. The level with the largest share (99%) of the orbital that ωB97X-D3(BJ)'s ion lacks is moved to ωB97M-V's vertical ionisation energy, as is any that lies above that, and the others keep Hartree–Fock's energies, which are often too deep. The rates depend strongly on those levels, so they're rougher than the peak. It's the total over all the ions that a collision gives, but leaves out excitation followed by autoionisation. Orbitals of like energies are listed together. Atoms beyond Ne have that basis uncontracted, and SBKJC core potentials, after Huo and Kim (Chem. Phys. Lett. 319, 576). Ionisation from those cores is left out.", "on_G₀W₀'s_levels": "The same sum, on ωB97X-D3(BJ)'s orbitals in that basis, with their binding energies from PySCF's G₀W₀ (density-fitted, by analytic continuation), and with no level moved. Each estimates a band of the photoelectron spectrum, without spin–orbit coupling, though beyond about 20 eV a real band often breaks up into satellites. Levels that DFT puts deeper than 40 eV only keep DFT's energies, and are marked so. A level's make-up is Löwdin's, in the free atoms' orbitals.", "dipole_and_polarisability": "ωB97M-V without its VV10 term, in PySCF, with all electrons in x2c-TZVPPall and diffuse functions. The polarisability is the electronic part alone, from the dipole in small static fields."}, "checks_against_measurements": ["On 13 measured peak cross sections of main-group molecules (etchants, CO2 and halides of Si, Ga, Ge and Sn), BEB on Hartree–Fock's levels is off by a mean of 1.54 Å² (20.6%), and it misses the limits that were set beforehand (20% in values, 50% in their differences, and 85% of those with the right sign). Its mean signed error is -9.8%, and its largest is 3.71 Å². Its differences between related molecules are 38% off, and 10 of the 11 that are clearly not zero have the right sign. On those 13, BEB on G₀W₀'s levels is off by 22.7%, and misses the limits too. On 7 more (alcohols, oxides of nitrogen and C2H2), which are too few to judge, the two are off by 12.5% and 20.6%, or 16.1% and 19.5% with a rough value for SiMe4.", "The rates, and the cross sections away from the peak, aren't checked.", "On 240 measured photoelectron bands up to 20 eV, of 50 small closed-shell molecules with no metal (matched in order), G₀W₀ is off by a mean of 0.24 eV (1.6%) and at most 1.0 eV, which passes the limit of 3% that was set beforehand. On 58 measured first bands of closed shells, many with heavy atoms, G₀W₀ is off by a mean of 0.15 eV (1.3%) and at most 0.5 eV, which passes the limit of 3% that was set beforehand. Radicals' aren't checked.", "On 16 measured polarisabilities (of hydrides, halides, three metallocenes and OsO4), ωB97M-V is off by a mean of 0.31 Å³ (3.6%), which passes the limit of 6% that was set beforehand, as do its trends. It had no case like this one, so this counts as unchecked."], "vertical_ionisation_energy_eV": {"ωB97M-V": 8.07, "PBE0-D3(BJ)": 7.85, "r²SCAN-D4": 7.75, "B2GP-PLYP-D3(BJ)": 8.03, "CCSD(T)": 8.13}, "Hartree–Fock_orbitals_[binding_eV,kinetic_eV,electrons]": [[9.4, 43.6, 2, "moved to the ionisation energy"], [12.0, 32.2, 2], [12.6, 27.8, 2], [12.9, 22.3, 4], [13.0, 33.7, 2], [13.7, 31.4, 4], [14.4, 28.7, 4], [14.6, 26.4, 2], [15.2, 28.2, 2], [15.7, 26.5, 2], [16.2, 27.6, 4], [16.9, 25.6, 2], [17.7, 24.5, 2], [18.8, 25.2, 2], [21.1, 30.5, 2], [22.3, 34.1, 2], [25.3, 34.9, 4], [26.9, 39.1, 2], [28.8, 36.1, 2], [32.8, 43.6, 2], [305.6, 435.9, 12], [422.5, 601.8, 2]], "BEB_cross_section_Å²": {"10 eV": 0.353, "12 eV": 0.703, "15 eV": 2.34, "20 eV": 7.15, "30 eV": 14.5, "50 eV": 20.6, "70 eV": 21.9, "100 eV": 21.3, "200 eV": 16.8, "500 eV": 9.77, "1000 eV": 5.9}, "its_peak": {"eV": 74, "Å²": 21.9}, "BEB_rate_coefficient_for_Maxwellian_electrons_m³_per_s": {"kT = 2 eV": {"value": 5.2e-16, "with_the_methods'_highest_and_lowest_ionisation_energies": [5e-16, 6.1e-16]}, "kT = 3 eV": {"value": 3.9e-15, "with_the_methods'_highest_and_lowest_ionisation_energies": [3.8e-15, 4.2e-15]}, "kT = 5 eV": {"value": 2.6e-14, "with_the_methods'_highest_and_lowest_ionisation_energies": [2.6e-14, 2.7e-14]}, "kT = 10 eV": {"value": 1.4e-13, "with_the_methods'_highest_and_lowest_ionisation_energies": [1.4e-13, 1.5e-13]}}, "on_G₀W₀'s_levels": {"G₀W₀_levels_[binding_eV,kinetic_eV,electrons,make-up]": [[8.4, 44.8, 2, "66% N 2p"], [11.3, 33.2, 2, "40% C 2p, 38% H 1s"], [11.9, 29.7, 2, "41% H 1s, 39% C 2p"], [12.2, 22.8, 4, "48% H 1s, 24% Si 3p"], [12.2, 31.9, 2, "63% C 2p, 30% H 1s"], [12.9, 32.1, 4, "53% C 2p, 32% H 1s"], [13.4, 30.2, 2, "44% C 2p, 34% H 1s"], [13.7, 27.6, 4, "59% C 2p, 38% H 1s"], [14.2, 28.9, 2, "70% C 2p, 27% H 1s"], [14.8, 28.1, 4, "55% C 2p, 26% H 1s"], [15.0, 27.3, 2, "64% C 2p, 28% H 1s"], [15.7, 26.6, 2, "54% C 2p, 26% H 1s"], [16.4, 25.1, 2, "52% C 2p, 25% H 1s"], [17.3, 27.6, 2, "34% C 2p, 32% H 1s"], [19.0, 29.4, 2, "26% H 1s"], [20.0, 34.0, 2, "28% H 1s, 27% C 2s"], [22.4, 35.7, 4, "48% C 2s, 33% H 1s"], [23.4, 40.0, 2, "38% C 2s, 22% H 1s"], [25.0, 37.0, 2, "61% C 2s, 21% H 1s"], [27.8, 43.9, 2, "37% N 2s, 32% C 2s"], [279.7, 435.5, 12, "99% C 1s", "DFT's"], [391.5, 601.3, 2, "100% N 1s", "DFT's"]], "BEB_cross_section_Å²": {"10 eV": 0.264, "12 eV": 0.656, "15 eV": 3.05, "20 eV": 8.71, "30 eV": 16.9, "50 eV": 23.2, "70 eV": 24.4, "100 eV": 23.5, "200 eV": 18.3, "500 eV": 10.6, "1000 eV": 6.39}, "its_peak": {"eV": 71, "Å²": 24.4}, "BEB_rate_coefficient_for_Maxwellian_electrons_m³_per_s": {"kT = 2 eV": 5.5e-16, "kT = 3 eV": 4.5e-15, "kT = 5 eV": 3.1e-14, "kT = 10 eV": 1.7e-13}, "agreement": "Its first level, at 8.38 eV, is 4% above ωB97M-V's vertical ionisation energy. Its peak is 11% above that on Hartree–Fock's levels, and its rate at kT = 3 eV is 17% above theirs."}, "in_ωB97M-V": {"dipole_moment_D": 1.35, "mean_polarisability_Å³": 16.4}, "atoms_in_ωB97X-D3(BJ)_Å": "Si 0.000 0.000 0.000; H -0.593 -0.767 -1.139; H -0.482 1.402 -0.126; H -0.534 -0.605 1.248; C 2.006 -2.440 0.238; C 2.493 -1.054 0.672; C 2.511 -0.913 2.197; N 1.715 0.023 0.045; C 2.427 0.939 -0.855; C 3.505 1.741 -0.119; C 2.986 0.233 -2.096; H 0.972 -2.621 0.577; H 2.026 -2.535 -0.859; H 2.636 -3.235 0.669; H 3.531 -0.952 0.319; H 1.494 -1.005 2.609; H 2.906 0.073 2.486; H 3.139 -1.692 2.661; H 1.672 1.665 -1.206; H 4.307 1.087 0.260; H 3.068 2.277 0.737; H 3.970 2.477 -0.794; H 2.185 -0.299 -2.633; H 3.443 0.958 -2.788; H 3.762 -0.501 -1.826", "run_times": ["ωB97X-D3(BJ) relaxations of a neutral species, with its vibrations, and its single points in four functionals and with spin–orbit coupling, and its ions at that structure, its Hartree–Fock orbitals and its dipole in small fields, in PySCF (25 atoms): 1,268 s on 8 vCPUs (AMD EPYC).", "ωB97X-D3(BJ) single points of a neutral and its cation, with the neutral's Hartree–Fock orbitals and G0W0 levels, in PySCF (25 atoms): 183 s on 8 vCPUs (AMD EPYC)."]}